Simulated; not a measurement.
{"formula": "Fr2KZnF6", "space_group": "Fm-3m", "property": "relaxed structure and formation energy", "method": {"name": "r²SCAN", "program": "dft", "known_error": "On oxides and halides in our tests, it missed measured formation enthalpies by 0.07 eV per atom and volumes by 1% on average."}, "notes": ["A learned potential took the relaxation's first steps, and DFT finished it. No distortion of lower symmetry was looked for, except any that an order of spins or orbitals brings, so the crystal may be unstable against one.", "The values with spin–orbit coupling rest on a further run, with no atom moved and the spins started along c. All the others leave it out.", "The hull is built from a list of measured and predicted phases of these elements, in the same method. Most of those were relaxed by a learned potential and then loosely by DFT, which in a few left the potential's cell as it was.", "The states at the Fermi level are averaged over about 0.1 eV.", "The formation energy is relative to bcc Fr (a calculated form, as the solid has never been made), bcc K, hcp Zn and F₂ molecules.", "Our list of phases has no other structure of this formula, so none was compared.", "Nearly all the compounds of Fr from which the hull is built are copies of like elements' compounds, so a missing competing phase is likelier than usual.", "Francium has no stable isotope, so this crystal is radioactive.", "Without a U, r²SCAN can turn an insulating oxide or halide with moments into a metal.", "r²SCAN can give a metal moments that are too large, or that the real one lacks, and can choose the wrong order."], "caution": "Some of these results are doubtful; see the notes after them.", "values": {"formation_energy_eV_per_atom": -2.611, "energy_above_hull_meV_per_atom": 0, "band_gap_eV": 0.0, "states_at_fermi_level_per_eV_per_atom": 0.88, "unenhanced_sommerfeld_coefficient_mJ_per_K2_per_mol_of_atoms": 2.07, "density_g_per_cm3": 5.84, "volume_Å3_per_atom": 18.9, "magnetic_order": "ferromagnetic", "kind_of_order_is_decided_in_this_method": false, "net_moment_μB_per_formula_unit": 1.0, "formation_energy_with_spin_orbit_eV_per_atom": -2.611, "band_gap_with_spin_orbit_eV": 0.0, "states_at_fermi_level_with_spin_orbit_per_eV_per_atom": 0.89, "dimensions_of_bonding": 3, "is_polar": false, "nearest_neighbours_Å": {"Zn–F": 1.95, "K–F": 2.6, "Fr–F": 3.24}, "neighbours": {"Fr": "12 F at 3.24 Å [FrF₁₂ cuboctahedron]", "K": "6 F at 2.60 Å [KF₆ octahedron]", "Zn": "6 F at 1.95 Å [ZnF₆ octahedron]", "F": "1 Zn at 1.95 Å, 1 K at 2.60 Å and 4 Fr at 3.24 Å"}, "shortest_distances_of_other_pairs_Å": {"Fr–K": 3.94, "Fr–Zn": 3.94}, "lowest_mixture_of_other_formulas": [{"formula": "Fr2ZnF5", "space_group": "P4/mmm", "share_of_atoms": 0.8, "formation_energy_eV_per_atom": -2.501, "structure_is_by_analogy": true}, {"formula": "KF", "space_group": "Fm-3m", "share_of_atoms": 0.2, "formation_energy_eV_per_atom": -2.929, "structure_is_from": "the Materials Project"}], "energy_above_that_mixture_meV_per_atom": -25}, "structure": {"cell": {"a": 9.11}, "sites": [["Fr", "8c", 0.25, 0.25, 0.25], ["K", "4a", 0, 0, 0], ["Zn", "4b", 0.5, 0.5, 0.5], ["F", "24e", 0.2855, 0, 0]], "relaxed_in": "r²SCAN", "before_relaxation": {"source": "a guess, made by putting other elements into another crystal's structure, with its cell estimated from like compounds, by learned potentials and a fit to DFT's volumes", "space_group": "Fm-3m", "cell": {"a": 9.126}, "sites": [["Fr", "8c", 0.25, 0.25, 0.25], ["K", "4a", 0, 0, 0], ["Zn", "4b", 0.5, 0.5, 0.5], ["F", "24e", 0.2849, 0, 0]]}}, "notes_on_the_results": {"notes": ["The relaxed crystal is itself among the listed phases, one built by analogy with a form of Cs₂KZnF₆.", "The magnetic order is undecided, since the lowest states are too close to rank with confidence.", "The Zn ions lie on a symmetry axis and, by a rough count from the net moment, may have their d level partly filled. Uniform strains that split it led to no clearly lower state, but no run started from a Jahn–Teller distortion that alternates from ion to ion. So r²SCAN could have missed a gap that needs such a distortion, or an order of the orbitals or charges."]}, "run_times": {"relaxation_and_ground_state": ["The learned potential PET-MAD, first guess at the structure, which DFT may not use (10 atoms): 13 s on 4 vCPUs (Intel Xeon).", "r²SCAN single point, 12 runs: from 3 s (10 atoms, 5×5×5 k-mesh, light settings) to 23 s (20 atoms, 64 k-points, spin-polarised, light settings) on 4 vCPUs, summing to 2.1 min.", "r²SCAN single point, 3 runs (spin-polarised): from 35 s (40 atoms, 32 k-points, light settings) to 2.0 min (40 atoms, 128 k-points) on 16 vCPUs (Intel Xeon), summing to 3.6 min.", "r²SCAN relaxation (10 atoms, 6×6×6 k-mesh, spin-polarised, 5 steps): 19 s on 16 vCPUs (Intel Xeon).", "r²SCAN single point with band energies (10 atoms, 8×8×8 k-mesh, bands at 51 k-points, spin-polarised): 24 s on 16 vCPUs (Intel Xeon).", "r²SCAN single point with band energies (10 atoms, 8×8×8 k-mesh, bands at 13 k-points, spin-polarised): 21 s on 4 vCPUs (AMD EPYC).", "r²SCAN single point with density of states (10 atoms, 5×5×5 k-mesh, 10×10×10 k-mesh for the density of states, spin-polarised): 21 s on 4 vCPUs (Intel Xeon).", "r²SCAN+SOC single point with density of states (10 atoms, 5×5×5 k-mesh, 10×10×10 k-mesh for the density of states): 82 s on 16 vCPUs (AMD EPYC).", "Together these used 1.7 vCPU-hours."]}}